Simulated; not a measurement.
{"property": "XPS core-level shifts at a defect", "host": "α-quartz SiO₂", "formula": "SiO2", "space_group": "P3_221", "defect": "P on a site of Si", "symbol": "P_Si(+1)", "charge": 1, "series": ["Core-level shifts of the host's atoms around a guest on a site of Si in α-quartz SiO₂"], "method": "Every value is calculated by DFT, and not measured, in the plane-wave PAW program VASP 6.6.1. The cell has 144 sites, on a lattice from r²SCAN in our DFT code, with one mean-value k-point, a cutoff of 410 eV and the PAW files O, P_GW and Si_GW. The start is the lowest state of this charge in an earlier search of many sites, shapes and spins, in r²SCAN and HSE06. Its relaxation is in the meta-GGA r²SCAN, as a closed shell. That state's bonds, charges and core levels are used to choose at most three atoms, within 5.5 Å of the defect. On that structure, r²SCAN, the screened hybrid HSE06 and the GGA PBEsol give each one's binding energy as the difference of two total energies (ΔSCF), without and with a whole core hole. Its electron leaves the cell, the valence electrons relax, and the atoms and the other core electrons are held. The hole has no spin, and there is no spin–orbit coupling. Such an energy holds a constant of the PAW file, so only its shift is given, from a reference in the same supercell. Our own code aligns each cell with the perfect one by its far atoms' core levels, and takes out the potential of a charged defect's images, as Kumagai and Oba's point charges (Phys. Rev. B 89, 195205) in the crystal's calculated static permittivity. Bader charges are from critic2, with the smooth valence density summed in the whole density's basins, so they can differ from all-electron ones. The warm-ups start from neutral atoms' density, which in a charged cell draws a harmless warning from VASP's mixer (BRMIX).", "definitions": "A positive shift is to a higher binding energy. It's that between two peaks of one sample, with one Fermi level, in the limit of few defects. A defect that moves the Fermi level also moves all the peaks together, which isn't counted. A charged defect's own potential is counted, with no screening by free carriers or by a nearby defect of the other sign. The initial-state part is from the Kohn–Sham core level in the ground state, and the screening part is the rest, which is negative where the electrons screen the hole better than at the reference. The final state is the one that an SCF with a closed shell reached, and there are no satellites, widths or intensities. Few atoms lie beside a dilute defect, so a shift doesn't show that its peak could be seen. A small v is a vacancy.", "lab_check": "This method missed its lab check, whose mark was a mean miss of 25%. On 36 shifts of a host's atom with one or two known bonds changed, r²SCAN's mean miss was 0.63 eV, or 56% of the measured shifts' mean size (59% in HSE06 and 52% in PBEsol). Of the 34 that were measured at 0.3 eV or more, it gave 33 the right sign and 1 almost no shift, but it gave the smaller shift of Si–H in silicon the wrong sign. All are lines of O, C, Si, Ge or As, so no metal's line was checked, and none was measured at a lone defect in a bulk crystal. They are of the same bond at a surface, at an interface or in a film, where its strain, screening and charge differ. Our shift was too large in 13 of the 14 where our defect was charged (mostly O–H), and too small in 15 of the 22 where it was neutral. On 6 shifts between two forms of a guest, mostly in heavily doped or implanted samples, r²SCAN's mean miss was 2.55 eV (89%), with every sign right. Most of that miss is from two shifts in SiO₂ between forms of opposite charge, which it made about 2.5 times too large.", "known_error": "In our tests in r²SCAN, a cell about twice as large moved 35 shifts at 16 charged defects by a mean 0.02 eV (1.5% of their mean size) and at most 0.08, and 12 shifts at 6 neutral ones by a mean 0.04 eV (6%) and at most 0.15, at a deep defect in silicon. A cutoff of 600 eV with harder PAW files for the light elements moved 20 shifts by a mean 0.01 eV (0.7%). Like atoms' core levels in the perfect cells differ by up to 0.04 eV, and mostly by under 0.01, so a shift of under 0.1 eV means little. Searching 61 defects again, with three times the random moves, found a lower state at 7 of their 183 stable charges (4%).", "notes": ["P's own line isn't given, as this defect is the reference for P's other forms in this crystal.", "In our tests on a few gas molecules, the frozen core of this PAW file for Si made Si 2p shifts about 10% larger than all-electron ΔSCF's in PySCF with bonds to F or Cl, and about 20% with bonds to O.", "In the lab check, r²SCAN gave this defect's P with 4 O at 1.53 Å a 2p shift of +10.75 eV from P_O(-1)'s line."], "lines": [{"line": "O 1s", "atom": "O5", "which": "the O whose bonds the defect changes most, or one of several such, which is on or near a site of its own, 1.5 Å from the nearest part of the defect", "neighbours_in_r²SCAN": "1 P at 1.53 Å and 1 Si at 1.67 Å", "Bader_charge_in_r²SCAN_e": -1.57, "against": "the line of O in the perfect crystal", "shift_eV": {"r²SCAN": 2.43, "HSE06": 2.46, "PBEsol": 2.36}, "agreement_between_methods": "The three methods agree on the sign. They span 0.10 eV, or 4% of their mean size.", "parts_in_r²SCAN_eV": {"initial_state": 2.44, "screening": -0.01}, "alignment_and_images_included_in_r²SCAN_eV": 0.72, "reference_sites_in_r²SCAN": [{"neighbours": "2 Si at 1.61 to 1.62 Å", "Bader_charge_e": -1.62}]}, {"line": "Si 2p", "atom": "Si6", "which": "of the Si at and around the defect, the one with the largest initial-state shift, which is on or near a site of its own, 3.1 Å from the nearest part of the defect", "neighbours_in_r²SCAN": "4 O at 1.60 to 1.67 Å", "Bader_charge_in_r²SCAN_e": 3.23, "against": "the line of Si in the perfect crystal", "shift_eV": {"r²SCAN": 1.33, "HSE06": 1.35, "PBEsol": 1.3}, "agreement_between_methods": "The three methods agree on the sign. They span 0.05 eV, or 4% of their mean size.", "parts_in_r²SCAN_eV": {"initial_state": 1.34, "screening": -0.01}, "alignment_and_images_included_in_r²SCAN_eV": 0.7, "reference_sites_in_r²SCAN": [{"neighbours": "4 O at 1.61 to 1.62 Å", "Bader_charge_e": 3.23}]}], "structure_in_r²SCAN": {"shape": "One P lies on a 4-fold site of Si, with 4 O at 1.53 Å.", "largest_force_eV_per_Å": 0.01, "triplet_above_the_closed_shell_at_this_structure_and_k_point_eV": 6.86, "nearest_and_most_shifted_atoms": {"columns": "atom, x, y and z (Å from the defect's middle), Bader charge (e), and initial-state shift (eV; O 1s and Si 2p) from its own site in the perfect crystal, or for one of the defect's own atoms from its reference", "rows": ["P1 0.000 0.000 0.000 +3.82 –", "O2 1.369 0.245 0.634 -1.58 +2.42", "O3 -0.467 1.314 -0.628 -1.57 +2.42", "O4 -0.972 -0.470 1.089 -1.57 +2.44", "O5 0.081 -1.072 -1.094 -1.57 +2.44", "Si6 1.050 -2.244 -1.796 +3.23 +1.34", "Si7 -2.471 -0.218 1.793 +3.23 +1.34", "Si8 -1.429 2.015 -1.815 +3.23 +1.34", "Si9 2.459 -0.233 1.822 +3.24 +1.34", "O10 -2.340 0.855 -2.432 -1.61 +0.97", "O11 1.940 -2.829 -0.597 -1.61 +0.97", "O12 -3.425 0.273 0.601 -1.61 +0.98", "O13 1.918 -1.602 2.445 -1.61 +0.96", "O14 2.526 0.925 -2.419 -1.62 +0.71", "O15 -0.478 2.654 2.434 -1.61 +0.70", "O16 1.951 -1.555 -2.924 -1.61 +0.93"]}, "primitive_cell_Å": ["4.9192 0.0000 0.0000", "-2.4596 4.2602 0.0000", "0.0000 0.0000 5.4160"], "supercell_matrix": [[-2, 1, 0], [-2, -3, 0], [2, 1, 2]], "nearest_image_Å": 13}, "run_times": ["r²SCAN relaxation in VASP, with core levels, a triplet's single point and Bader charges (144 atoms): 1,030 s on 16 vCPUs (AMD EPYC).", "r²SCAN relaxation of the perfect cell in VASP, with core levels and Bader charges (144 atoms): 271 s on 16 vCPUs (Intel Xeon).", "r²SCAN single point in VASP, and its Bader charges in critic2, 2 runs (144 atoms): 191 to 196 s each on 16 vCPUs (AMD EPYC, Intel Xeon).", "r²SCAN single points without a core hole and with each, in VASP, from a semilocal warm-up, 3 runs (144 atoms): 248 to 290 s each on 16 vCPUs (AMD EPYC, Intel Xeon).", "HSE06 single point without a core hole, in VASP, from a semilocal warm-up, 2 runs (144 atoms): 470 to 608 s each on 16 vCPUs (AMD EPYC).", "HSE06 single point with a core hole, in VASP, from a semilocal warm-up, 4 runs (144 atoms): 826 to 1,044 s each on 16 vCPUs (AMD EPYC).", "PBEsol single points without a core hole and with each, in VASP, from a semilocal warm-up, 3 runs (144 atoms): 152 to 178 s each on 16 vCPUs (AMD EPYC, Intel Xeon).", "PBEsol single point without a core hole, in VASP, from a semilocal warm-up (144 atoms): 74 s on 16 vCPUs (Intel Xeon)."]}